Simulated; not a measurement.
{"formula": "AgSiBO4", "space_group": "I-4", "property": "refractive index and optical absorption", "method": {"name": "r²SCAN by independent particles, moved to HSE06's gap, without excitons, local fields, phonons or spin–orbit coupling", "program": "dft", "known_error": "In our tests on 54 crystals with direct gaps over 1.2 eV, it missed the refractive index measured below the gap by 3% on average, while Abbe numbers were about a quarter too high, and absorption near the edge was often only half the measured."}, "notes": ["The remaining notes are on the crystal's structure and ground state.", "r²SCAN puts Cu's and Ag's filled d levels too high, so such a compound's gap is typically 0.8 to 1.5 eV too narrow, and can close."], "caution": "Some of these results are doubtful; see the notes after them.", "values": {"refractive_index_at_long_wavelengths": 1.69, "electronic_permittivity": 2.87, "refractive_index_at_589_nm": 1.71, "refractive_index_at_589_nm_by_polarisation": {"across c": 1.71, "along c": 1.7}, "birefringence_at_long_wavelengths": 0.008, "birefringence_at_589_nm": 0.008, "abbe_number": 69, "onset_of_direct_absorption_at_1_per_μm_eV": 5.34, "onset_above_band_gap_eV": 0.89, "onset_of_direct_absorption_at_10_per_μm_eV": 7.77, "direct_absorption_at_589_nm_per_μm": 0, "efficiency_of_an_ideal_solar_cell_0.5_μm_thick_by_direct_absorption_percent": 0.0}, "structure": {"cell": {"a": 4.757, "c": 6.935}, "sites": [["Ag", "2a", 0, 0, 0], ["Si", "2b", 0, 0, 0.5], ["B", "2c", 0, 0.5, 0.25], ["O", "8g", 0.1022, 0.2649, 0.3692]], "relaxed_in": "r²SCAN", "starting_structure": "a calculated one from the Alexandria database"}, "ground_state": {"method": "r²SCAN", "program": "dft", "energy_above_hull_meV_per_atom": 40, "magnetic_order": "none"}, "notes_on_the_results": {"notes": ["Every transition is moved up by 1.47 eV, which makes the least direct gap 4.98 eV, as in HSE06. The band gap in HSE06 is 4.45 eV, and without phonons nothing is absorbed between the two.", "The transition across r²SCAN's least direct gap, at Γ, is weak: its Kane energy 2|p|²/m is 0.06 eV, as a mean over polarisations (0.00 across c and 0.19 along c). The first transition at that point whose mean Kane energy is 1 eV or more lies 2.53 eV higher.", "Direct absorption that is under 1 per μm, but can still matter in a thick piece, begins at the least direct gap of 4.98 eV.", "The polarisations' onsets lie close together: their spread, from where one reaches 1 per μm to where all do, is 0.06 eV.", "Up to 12 eV, the mean ε₂, smoothed by 0.1 eV, has peaks of 2.7 at 9.9 eV and 3.2 at 11.2 eV.", "Spin–orbit coupling, which is left out, narrows the band gap by 0.07 eV, and may move the onsets by as much.", "The onsets share the error of HSE06's gap. In our tests on crystals other than halides to which it gave 4 to 6 eV, HSE06 missed 14 measured band gaps by 0.4 eV on average, nearly always too narrow, and 28 edges of absorption by as much, either way."]}, "run_times": {"this_property": ["HSE06 single point with band energies (7 atoms, 4×4×4 k-mesh, bands at 1 k-point): 7 s on 16 vCPUs (AMD EPYC).", "r²SCAN single point with independent-particle optics (7 atoms, 6×6×6 k-mesh, 44 bands, k·p interpolation between the k-points): 20 s on 4 vCPUs (AMD EPYC).", "r²SCAN single point with independent-particle optics (7 atoms, 6×6×6 k-mesh, 1 k-point for the optics, 12 empty bands): 7 s on 4 vCPUs (AMD EPYC).", "Together these used 3.7 vCPU-minutes."]}}